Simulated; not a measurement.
{"series": "A molecule breaks one of a surface atom's bonds (the etchant: HF; the surface: β-Si₃N₄(0001) with 6.0 NH₂ and 6.0 NH per nm²; the site: 1; the bond: to SH; the atom's end groups: (SH); the atom's bonds to the solid: 3)", "what_changes": "the proton's relay", "about": "These values are gathered from the members' own records, and the series may have further members that aren't given here. A pair of members is compared in the methods that have both. The methods disagree on it if two put it in opposite orders, each by more than any stated margin, and it's otherwise too close to tell if one is within that margin. Signs are counted likewise. A percentage is null where the mean size is within the margin. Agreement between methods doesn't show that they're right.", "quantities": [{"quantity": "the barrier from the lowest earlier minimum on the surface to the saddle, in eV", "methods_and_checks": [{"for": ["H₂O"], "about": "Plane-wave PAW DFT on slabs in VASP 6.6.1, with no zero-point terms. A learned potential proposed the structures, r²SCAN+rVV10 converged them, and any other method is a single point on those. Where 17 saddles from the same search were set against experiments, mostly for small molecules on silicon and metals, r²SCAN+rVV10's energy from the gas was off by 0.38 eV on average (70% of their mean size), and too low in 16. Against seven measured activation energies of eliminations from silanes, halodisilanes and germanes in the gas, r²SCAN+rVV10 with zero-point terms was off by 0.18 eV on average (8%), and missed our mark on the changes between like reactions (0.28 eV off, or about 100% of their mean size). On those molecules ωB97M-V (7%) and CCSD(T) (5%) met our marks. The highest step of one atom's removal didn't predict the measured activation energies of eight whole etches of Si and SiO₂, and missed our mark. Three of those, all by halogens or their atoms, had a stage for which no path to a stable product was found, and the other five were off by 0.8 eV on average (about 80%). These checks, and any counts of repeated searches, are from calculations in our DFT code, another code. The quickest 26 of 28 steps that were searched afresh in both codes had the same sort of outcome, though in one a search found only a part of the path. Their r²SCAN+rVV10 barriers and other energies differed by a mean 0.018 eV (under 2%), and by at most 0.05 eV but for two reaction energies (0.13 and 0.28 eV), whose searches probably found different products. The other 2 weren't compared. RPBE has no dispersion term, so can put a state that dispersion binds, as it does a large adsorbed molecule, far too high. The methods' agreement is therefore also counted without it."}, {"for": ["none"], "about": "Plane-wave PAW DFT on slabs in VASP 6.6.1, with no zero-point terms. A learned potential proposed the structures, r²SCAN+rVV10 converged them, and any other method is a single point on those. Where 17 saddles from the same search were set against experiments, mostly for small molecules on silicon and metals, r²SCAN+rVV10's energy from the gas was off by 0.38 eV on average (70% of their mean size), and too low in 16. Against seven measured activation energies of eliminations from silanes, halodisilanes and germanes in the gas, r²SCAN+rVV10 with zero-point terms was off by 0.18 eV on average (8%), and missed our mark on the changes between like reactions (0.28 eV off, or about 100% of their mean size). On those molecules ωB97M-V (7%) and CCSD(T) (5%) met our marks. The highest step of one atom's removal didn't predict the measured activation energies of eight whole etches of Si and SiO₂, and missed our mark. Three of those, all by halogens or their atoms, had a stage for which no path to a stable product was found, and the other five were off by 0.8 eV on average (about 80%). These checks, and any counts of repeated searches, are from calculations in our DFT code, another code. The quickest 26 of 28 steps that were searched afresh in both codes had the same sort of outcome, though in one a search found only a part of the path. Their r²SCAN+rVV10 barriers and other energies differed by a mean 0.018 eV (under 2%), and by at most 0.05 eV but for two reaction energies (0.13 and 0.28 eV), whose searches probably found different products. The other 2 weren't compared. RPBE has no dispersion term, so can put a state that dispersion binds, as it does a large adsorbed molecule, far too high. The methods' agreement is therefore also counted without it. A value “on a cluster” is a hybrid's on the slab, corrected to the named method on a cluster that is cut from it, and so isn't independent of that hybrid's."}], "members": [{"member": "H₂O", "note": "Its own record lists a doubt. A proton is held on the way by the surface's own N, so the surface helps this path as a base or a relay would. A neighbouring NH₂ holds one of the water's protons while the F displaces the SH as an ion, and the water then relays it. Saddle 1 is only a flat point as the F binds, whose unstable mode is mostly another NH₂'s. ", "r²SCAN+rVV10": 1.51, "HSE06-D3(BJ)": 1.59, "rev-vdW-DF2": 1.45, "RPBE": 1.55}, {"member": "none", "note": "Its own record lists a doubt. It counts from an adsorbed form off the path, in which the gas lies 5.0 Å from the nearest of the surface's reacting atoms, and 0.24 eV of it in r²SCAN+rVV10 is only the rise from there to the path's start.", "r²SCAN+rVV10": 2.06, "CCSD(T) on a cluster": 2.3, "HSE06-D3(BJ)": 2.2, "rev-vdW-DF2": 1.93, "RPBE": 2.13, "ωB97M-V on a cluster": 2.16}], "agreement": {"margin": 0.03, "all methods but RPBE and CCSD(T) on a cluster and ωB97M-V on a cluster": {"on_each_member's_sign": {"agree": 2, "disagree": 0}, "on_each_pair's_order": {"agree": 1, "disagree": 0}}, "all methods": {"on_each_member's_sign": {"agree": 2, "disagree": 0}, "on_each_pair's_order": {"agree": 1, "disagree": 0}}, "HSE06-D3(BJ) against r²SCAN+rVV10": {"on_each_member's_sign": {"agree": 2, "disagree": 0}, "on_each_pair's_order": {"agree": 1, "disagree": 0}, "mean_difference": 0.11, "mean_absolute_difference_as_percent_of_the_mean_size": 6.2, "mean_absolute_difference_in_changes_between_members_as_percent_of_their_mean_size": 10.9}, "rev-vdW-DF2 against r²SCAN+rVV10": {"on_each_member's_sign": {"agree": 2, "disagree": 0}, "on_each_pair's_order": {"agree": 1, "disagree": 0}, "mean_difference": -0.095, "mean_absolute_difference_as_percent_of_the_mean_size": 5.3, "mean_absolute_difference_in_changes_between_members_as_percent_of_their_mean_size": 12.7}, "RPBE against r²SCAN+rVV10": {"on_each_member's_sign": {"agree": 2, "disagree": 0}, "on_each_pair's_order": {"agree": 1, "disagree": 0}, "mean_difference": 0.055, "mean_absolute_difference_as_percent_of_the_mean_size": 3.1, "mean_absolute_difference_in_changes_between_members_as_percent_of_their_mean_size": 5.5}}}, {"quantity": "the largest rise on the whole way from the reactants to the products, any desorption included, in eV", "methods_and_checks": [{"for": ["H₂O"], "about": "Plane-wave PAW DFT on slabs in VASP 6.6.1, with no zero-point terms. A learned potential proposed the structures, r²SCAN+rVV10 converged them, and any other method is a single point on those. Where 17 saddles from the same search were set against experiments, mostly for small molecules on silicon and metals, r²SCAN+rVV10's energy from the gas was off by 0.38 eV on average (70% of their mean size), and too low in 16. Against seven measured activation energies of eliminations from silanes, halodisilanes and germanes in the gas, r²SCAN+rVV10 with zero-point terms was off by 0.18 eV on average (8%), and missed our mark on the changes between like reactions (0.28 eV off, or about 100% of their mean size). On those molecules ωB97M-V (7%) and CCSD(T) (5%) met our marks. The highest step of one atom's removal didn't predict the measured activation energies of eight whole etches of Si and SiO₂, and missed our mark. Three of those, all by halogens or their atoms, had a stage for which no path to a stable product was found, and the other five were off by 0.8 eV on average (about 80%). These checks, and any counts of repeated searches, are from calculations in our DFT code, another code. The quickest 26 of 28 steps that were searched afresh in both codes had the same sort of outcome, though in one a search found only a part of the path. Their r²SCAN+rVV10 barriers and other energies differed by a mean 0.018 eV (under 2%), and by at most 0.05 eV but for two reaction energies (0.13 and 0.28 eV), whose searches probably found different products. The other 2 weren't compared. RPBE has no dispersion term, so can put a state that dispersion binds, as it does a large adsorbed molecule, far too high. The methods' agreement is therefore also counted without it."}, {"for": ["none"], "about": "Plane-wave PAW DFT on slabs in VASP 6.6.1, with no zero-point terms. A learned potential proposed the structures, r²SCAN+rVV10 converged them, and any other method is a single point on those. Where 17 saddles from the same search were set against experiments, mostly for small molecules on silicon and metals, r²SCAN+rVV10's energy from the gas was off by 0.38 eV on average (70% of their mean size), and too low in 16. Against seven measured activation energies of eliminations from silanes, halodisilanes and germanes in the gas, r²SCAN+rVV10 with zero-point terms was off by 0.18 eV on average (8%), and missed our mark on the changes between like reactions (0.28 eV off, or about 100% of their mean size). On those molecules ωB97M-V (7%) and CCSD(T) (5%) met our marks. The highest step of one atom's removal didn't predict the measured activation energies of eight whole etches of Si and SiO₂, and missed our mark. Three of those, all by halogens or their atoms, had a stage for which no path to a stable product was found, and the other five were off by 0.8 eV on average (about 80%). These checks, and any counts of repeated searches, are from calculations in our DFT code, another code. The quickest 26 of 28 steps that were searched afresh in both codes had the same sort of outcome, though in one a search found only a part of the path. Their r²SCAN+rVV10 barriers and other energies differed by a mean 0.018 eV (under 2%), and by at most 0.05 eV but for two reaction energies (0.13 and 0.28 eV), whose searches probably found different products. The other 2 weren't compared. RPBE has no dispersion term, so can put a state that dispersion binds, as it does a large adsorbed molecule, far too high. The methods' agreement is therefore also counted without it. A value “on a cluster” is a hybrid's on the slab, corrected to the named method on a cluster that is cut from it, and so isn't independent of that hybrid's."}], "members": [{"member": "H₂O", "note": "Its own record lists a doubt. A proton is held on the way by the surface's own N, so the surface helps this path as a base or a relay would. A neighbouring NH₂ holds one of the water's protons while the F displaces the SH as an ion, and the water then relays it. Saddle 1 is only a flat point as the F binds, whose unstable mode is mostly another NH₂'s. ", "r²SCAN+rVV10": 1.51, "HSE06-D3(BJ)": 1.59, "rev-vdW-DF2": 1.45, "RPBE": 1.55}, {"member": "none", "note": "Its own record lists a doubt. It counts from an adsorbed form off the path, in which the gas lies 5.0 Å from the nearest of the surface's reacting atoms, and 0.24 eV of it in r²SCAN+rVV10 is only the rise from there to the path's start.", "r²SCAN+rVV10": 2.06, "CCSD(T) on a cluster": 2.3, "HSE06-D3(BJ)": 2.2, "rev-vdW-DF2": 1.93, "RPBE": 2.13, "ωB97M-V on a cluster": 2.16}], "agreement": {"margin": 0.03, "all methods but RPBE and CCSD(T) on a cluster and ωB97M-V on a cluster": {"on_each_member's_sign": {"agree": 2, "disagree": 0}, "on_each_pair's_order": {"agree": 1, "disagree": 0}}, "all methods": {"on_each_member's_sign": {"agree": 2, "disagree": 0}, "on_each_pair's_order": {"agree": 1, "disagree": 0}}, "HSE06-D3(BJ) against r²SCAN+rVV10": {"on_each_member's_sign": {"agree": 2, "disagree": 0}, "on_each_pair's_order": {"agree": 1, "disagree": 0}, "mean_difference": 0.11, "mean_absolute_difference_as_percent_of_the_mean_size": 6.2, "mean_absolute_difference_in_changes_between_members_as_percent_of_their_mean_size": 10.9}, "rev-vdW-DF2 against r²SCAN+rVV10": {"on_each_member's_sign": {"agree": 2, "disagree": 0}, "on_each_pair's_order": {"agree": 1, "disagree": 0}, "mean_difference": -0.095, "mean_absolute_difference_as_percent_of_the_mean_size": 5.3, "mean_absolute_difference_in_changes_between_members_as_percent_of_their_mean_size": 12.7}, "RPBE against r²SCAN+rVV10": {"on_each_member's_sign": {"agree": 2, "disagree": 0}, "on_each_pair's_order": {"agree": 1, "disagree": 0}, "mean_difference": 0.055, "mean_absolute_difference_as_percent_of_the_mean_size": 3.1, "mean_absolute_difference_in_changes_between_members_as_percent_of_their_mean_size": 5.5}}}, {"quantity": "the saddle's energy from the gas, in eV", "methods_and_checks": [{"for": ["H₂O"], "about": "Plane-wave PAW DFT on slabs in VASP 6.6.1, with no zero-point terms. A learned potential proposed the structures, r²SCAN+rVV10 converged them, and any other method is a single point on those. Where 17 saddles from the same search were set against experiments, mostly for small molecules on silicon and metals, r²SCAN+rVV10's energy from the gas was off by 0.38 eV on average (70% of their mean size), and too low in 16. Against seven measured activation energies of eliminations from silanes, halodisilanes and germanes in the gas, r²SCAN+rVV10 with zero-point terms was off by 0.18 eV on average (8%), and missed our mark on the changes between like reactions (0.28 eV off, or about 100% of their mean size). On those molecules ωB97M-V (7%) and CCSD(T) (5%) met our marks. The highest step of one atom's removal didn't predict the measured activation energies of eight whole etches of Si and SiO₂, and missed our mark. Three of those, all by halogens or their atoms, had a stage for which no path to a stable product was found, and the other five were off by 0.8 eV on average (about 80%). These checks, and any counts of repeated searches, are from calculations in our DFT code, another code. The quickest 26 of 28 steps that were searched afresh in both codes had the same sort of outcome, though in one a search found only a part of the path. Their r²SCAN+rVV10 barriers and other energies differed by a mean 0.018 eV (under 2%), and by at most 0.05 eV but for two reaction energies (0.13 and 0.28 eV), whose searches probably found different products. The other 2 weren't compared. RPBE has no dispersion term, so can put a state that dispersion binds, as it does a large adsorbed molecule, far too high. The methods' agreement is therefore also counted without it."}, {"for": ["none"], "about": "Plane-wave PAW DFT on slabs in VASP 6.6.1, with no zero-point terms. A learned potential proposed the structures, r²SCAN+rVV10 converged them, and any other method is a single point on those. Where 17 saddles from the same search were set against experiments, mostly for small molecules on silicon and metals, r²SCAN+rVV10's energy from the gas was off by 0.38 eV on average (70% of their mean size), and too low in 16. Against seven measured activation energies of eliminations from silanes, halodisilanes and germanes in the gas, r²SCAN+rVV10 with zero-point terms was off by 0.18 eV on average (8%), and missed our mark on the changes between like reactions (0.28 eV off, or about 100% of their mean size). On those molecules ωB97M-V (7%) and CCSD(T) (5%) met our marks. The highest step of one atom's removal didn't predict the measured activation energies of eight whole etches of Si and SiO₂, and missed our mark. Three of those, all by halogens or their atoms, had a stage for which no path to a stable product was found, and the other five were off by 0.8 eV on average (about 80%). These checks, and any counts of repeated searches, are from calculations in our DFT code, another code. The quickest 26 of 28 steps that were searched afresh in both codes had the same sort of outcome, though in one a search found only a part of the path. Their r²SCAN+rVV10 barriers and other energies differed by a mean 0.018 eV (under 2%), and by at most 0.05 eV but for two reaction energies (0.13 and 0.28 eV), whose searches probably found different products. The other 2 weren't compared. RPBE has no dispersion term, so can put a state that dispersion binds, as it does a large adsorbed molecule, far too high. The methods' agreement is therefore also counted without it. A value “on a cluster” is a hybrid's on the slab, corrected to the named method on a cluster that is cut from it, and so isn't independent of that hybrid's."}], "members": [{"member": "H₂O", "note": "Its own record lists a doubt. A proton is held on the way by the surface's own N, so the surface helps this path as a base or a relay would. A neighbouring NH₂ holds one of the water's protons while the F displaces the SH as an ion, and the water then relays it. Saddle 1 is only a flat point as the F binds, whose unstable mode is mostly another NH₂'s. ", "r²SCAN+rVV10": 0.03, "HSE06-D3(BJ)": 0.26, "rev-vdW-DF2": 0.12, "RPBE": 0.93}, {"member": "none", "note": "Its own record lists a doubt.", "r²SCAN+rVV10": 1.31, "CCSD(T) on a cluster": 1.63, "HSE06-D3(BJ)": 1.52, "rev-vdW-DF2": 1.24, "RPBE": 1.73, "ωB97M-V on a cluster": 1.47}], "agreement": {"margin": 0.03, "all methods but RPBE and CCSD(T) on a cluster and ωB97M-V on a cluster": {"on_each_member's_sign": {"agree": 1, "disagree": 0, "too_close_to_tell": 1}, "on_each_pair's_order": {"agree": 1, "disagree": 0}}, "all methods": {"on_each_member's_sign": {"agree": 1, "disagree": 0, "too_close_to_tell": 1}, "on_each_pair's_order": {"agree": 1, "disagree": 0}}, "HSE06-D3(BJ) against r²SCAN+rVV10": {"on_each_member's_sign": {"agree": 1, "disagree": 0, "too_close_to_tell": 1}, "on_each_pair's_order": {"agree": 1, "disagree": 0}, "mean_difference": 0.22, "mean_absolute_difference_as_percent_of_the_mean_size": 32.8, "mean_absolute_difference_in_changes_between_members_as_percent_of_their_mean_size": 1.6}, "rev-vdW-DF2 against r²SCAN+rVV10": {"on_each_member's_sign": {"agree": 1, "disagree": 0, "too_close_to_tell": 1}, "on_each_pair's_order": {"agree": 1, "disagree": 0}, "mean_difference": 0.01, "mean_absolute_difference_as_percent_of_the_mean_size": 11.9, "mean_absolute_difference_in_changes_between_members_as_percent_of_their_mean_size": 12.5}, "RPBE against r²SCAN+rVV10": {"on_each_member's_sign": {"agree": 1, "disagree": 0, "too_close_to_tell": 1}, "on_each_pair's_order": {"agree": 1, "disagree": 0}, "mean_difference": 0.66, "mean_absolute_difference_as_percent_of_the_mean_size": 98.5, "mean_absolute_difference_in_changes_between_members_as_percent_of_their_mean_size": 37.5}}}, {"quantity": "the adsorption energy, in eV", "methods_and_checks": [{"for": ["H₂O"], "about": "Plane-wave PAW DFT on slabs in VASP 6.6.1, with no zero-point terms. A learned potential proposed the structures, r²SCAN+rVV10 converged them, and any other method is a single point on those. Where 17 saddles from the same search were set against experiments, mostly for small molecules on silicon and metals, r²SCAN+rVV10's energy from the gas was off by 0.38 eV on average (70% of their mean size), and too low in 16. Against seven measured activation energies of eliminations from silanes, halodisilanes and germanes in the gas, r²SCAN+rVV10 with zero-point terms was off by 0.18 eV on average (8%), and missed our mark on the changes between like reactions (0.28 eV off, or about 100% of their mean size). On those molecules ωB97M-V (7%) and CCSD(T) (5%) met our marks. The highest step of one atom's removal didn't predict the measured activation energies of eight whole etches of Si and SiO₂, and missed our mark. Three of those, all by halogens or their atoms, had a stage for which no path to a stable product was found, and the other five were off by 0.8 eV on average (about 80%). These checks, and any counts of repeated searches, are from calculations in our DFT code, another code. The quickest 26 of 28 steps that were searched afresh in both codes had the same sort of outcome, though in one a search found only a part of the path. Their r²SCAN+rVV10 barriers and other energies differed by a mean 0.018 eV (under 2%), and by at most 0.05 eV but for two reaction energies (0.13 and 0.28 eV), whose searches probably found different products. The other 2 weren't compared. RPBE has no dispersion term, so can put a state that dispersion binds, as it does a large adsorbed molecule, far too high. The methods' agreement is therefore also counted without it."}, {"for": ["none"], "about": "Plane-wave PAW DFT on slabs in VASP 6.6.1, with no zero-point terms. A learned potential proposed the structures, r²SCAN+rVV10 converged them, and any other method is a single point on those. Where 17 saddles from the same search were set against experiments, mostly for small molecules on silicon and metals, r²SCAN+rVV10's energy from the gas was off by 0.38 eV on average (70% of their mean size), and too low in 16. Against seven measured activation energies of eliminations from silanes, halodisilanes and germanes in the gas, r²SCAN+rVV10 with zero-point terms was off by 0.18 eV on average (8%), and missed our mark on the changes between like reactions (0.28 eV off, or about 100% of their mean size). On those molecules ωB97M-V (7%) and CCSD(T) (5%) met our marks. The highest step of one atom's removal didn't predict the measured activation energies of eight whole etches of Si and SiO₂, and missed our mark. Three of those, all by halogens or their atoms, had a stage for which no path to a stable product was found, and the other five were off by 0.8 eV on average (about 80%). These checks, and any counts of repeated searches, are from calculations in our DFT code, another code. The quickest 26 of 28 steps that were searched afresh in both codes had the same sort of outcome, though in one a search found only a part of the path. Their r²SCAN+rVV10 barriers and other energies differed by a mean 0.018 eV (under 2%), and by at most 0.05 eV but for two reaction energies (0.13 and 0.28 eV), whose searches probably found different products. The other 2 weren't compared. RPBE has no dispersion term, so can put a state that dispersion binds, as it does a large adsorbed molecule, far too high. The methods' agreement is therefore also counted without it. A value “on a cluster” is a hybrid's on the slab, corrected to the named method on a cluster that is cut from it, and so isn't independent of that hybrid's."}], "members": [{"member": "H₂O", "note": "Its own record lists a doubt.", "r²SCAN+rVV10": -1.48, "HSE06-D3(BJ)": -1.33, "rev-vdW-DF2": -1.33, "RPBE": -0.62}, {"member": "none", "note": "Its own record lists a doubt.", "r²SCAN+rVV10": -0.75, "CCSD(T) on a cluster": -0.67, "HSE06-D3(BJ)": -0.68, "rev-vdW-DF2": -0.69, "RPBE": -0.4, "ωB97M-V on a cluster": -0.69}], "agreement": {"margin": 0.03, "all methods but RPBE and CCSD(T) on a cluster and ωB97M-V on a cluster": {"on_each_member's_sign": {"agree": 2, "disagree": 0}, "on_each_pair's_order": {"agree": 1, "disagree": 0}}, "all methods": {"on_each_member's_sign": {"agree": 2, "disagree": 0}, "on_each_pair's_order": {"agree": 1, "disagree": 0}}, "HSE06-D3(BJ) against r²SCAN+rVV10": {"on_each_member's_sign": {"agree": 2, "disagree": 0}, "on_each_pair's_order": {"agree": 1, "disagree": 0}, "mean_difference": 0.11, "mean_absolute_difference_as_percent_of_the_mean_size": 9.9, "mean_absolute_difference_in_changes_between_members_as_percent_of_their_mean_size": 11.0}, "rev-vdW-DF2 against r²SCAN+rVV10": {"on_each_member's_sign": {"agree": 2, "disagree": 0}, "on_each_pair's_order": {"agree": 1, "disagree": 0}, "mean_difference": 0.105, "mean_absolute_difference_as_percent_of_the_mean_size": 9.4, "mean_absolute_difference_in_changes_between_members_as_percent_of_their_mean_size": 12.3}, "RPBE against r²SCAN+rVV10": {"on_each_member's_sign": {"agree": 2, "disagree": 0}, "on_each_pair's_order": {"agree": 1, "disagree": 0}, "mean_difference": 0.605, "mean_absolute_difference_as_percent_of_the_mean_size": 54.3, "mean_absolute_difference_in_changes_between_members_as_percent_of_their_mean_size": 69.9}}}, {"quantity": "the reaction energy, in eV", "methods_and_checks": [{"for": ["H₂O"], "about": "Plane-wave PAW DFT on slabs in VASP 6.6.1, with no zero-point terms. A learned potential proposed the structures, r²SCAN+rVV10 converged them, and any other method is a single point on those. Where 17 saddles from the same search were set against experiments, mostly for small molecules on silicon and metals, r²SCAN+rVV10's energy from the gas was off by 0.38 eV on average (70% of their mean size), and too low in 16. Against seven measured activation energies of eliminations from silanes, halodisilanes and germanes in the gas, r²SCAN+rVV10 with zero-point terms was off by 0.18 eV on average (8%), and missed our mark on the changes between like reactions (0.28 eV off, or about 100% of their mean size). On those molecules ωB97M-V (7%) and CCSD(T) (5%) met our marks. The highest step of one atom's removal didn't predict the measured activation energies of eight whole etches of Si and SiO₂, and missed our mark. Three of those, all by halogens or their atoms, had a stage for which no path to a stable product was found, and the other five were off by 0.8 eV on average (about 80%). These checks, and any counts of repeated searches, are from calculations in our DFT code, another code. The quickest 26 of 28 steps that were searched afresh in both codes had the same sort of outcome, though in one a search found only a part of the path. Their r²SCAN+rVV10 barriers and other energies differed by a mean 0.018 eV (under 2%), and by at most 0.05 eV but for two reaction energies (0.13 and 0.28 eV), whose searches probably found different products. The other 2 weren't compared. RPBE has no dispersion term, so can put a state that dispersion binds, as it does a large adsorbed molecule, far too high. The methods' agreement is therefore also counted without it. A relay comes back unchanged, so it can't change this energy. Any differences here only show which forms of the surface and the product each case's search found."}, {"for": ["none"], "about": "Plane-wave PAW DFT on slabs in VASP 6.6.1, with no zero-point terms. A learned potential proposed the structures, r²SCAN+rVV10 converged them, and any other method is a single point on those. Where 17 saddles from the same search were set against experiments, mostly for small molecules on silicon and metals, r²SCAN+rVV10's energy from the gas was off by 0.38 eV on average (70% of their mean size), and too low in 16. Against seven measured activation energies of eliminations from silanes, halodisilanes and germanes in the gas, r²SCAN+rVV10 with zero-point terms was off by 0.18 eV on average (8%), and missed our mark on the changes between like reactions (0.28 eV off, or about 100% of their mean size). On those molecules ωB97M-V (7%) and CCSD(T) (5%) met our marks. The highest step of one atom's removal didn't predict the measured activation energies of eight whole etches of Si and SiO₂, and missed our mark. Three of those, all by halogens or their atoms, had a stage for which no path to a stable product was found, and the other five were off by 0.8 eV on average (about 80%). These checks, and any counts of repeated searches, are from calculations in our DFT code, another code. The quickest 26 of 28 steps that were searched afresh in both codes had the same sort of outcome, though in one a search found only a part of the path. Their r²SCAN+rVV10 barriers and other energies differed by a mean 0.018 eV (under 2%), and by at most 0.05 eV but for two reaction energies (0.13 and 0.28 eV), whose searches probably found different products. The other 2 weren't compared. RPBE has no dispersion term, so can put a state that dispersion binds, as it does a large adsorbed molecule, far too high. The methods' agreement is therefore also counted without it. A value “on a cluster” is a hybrid's on the slab, corrected to the named method on a cluster that is cut from it, and so isn't independent of that hybrid's. A relay comes back unchanged, so it can't change this energy. Any differences here only show which forms of the surface and the product each case's search found."}], "members": [{"member": "H₂O", "note": "Its own record lists a doubt. It's to the lowest product found. The path's own is -0.92 eV in r²SCAN+rVV10.", "r²SCAN+rVV10": -0.94, "HSE06-D3(BJ)": -0.71, "rev-vdW-DF2": -0.83, "RPBE": -1.1}, {"member": "none", "note": "Its own record lists a doubt.", "r²SCAN+rVV10": -0.94, "CCSD(T) on a cluster": -0.85, "HSE06-D3(BJ)": -0.71, "rev-vdW-DF2": -0.83, "RPBE": -1.09, "ωB97M-V on a cluster": -0.84}], "agreement": {"margin": 0.03, "all methods but RPBE and CCSD(T) on a cluster and ωB97M-V on a cluster": {"on_each_member's_sign": {"agree": 2, "disagree": 0}, "on_each_pair's_order": {"agree": 0, "disagree": 0, "too_close_to_tell": 1}}, "all methods": {"on_each_member's_sign": {"agree": 2, "disagree": 0}, "on_each_pair's_order": {"agree": 0, "disagree": 0, "too_close_to_tell": 1}}, "HSE06-D3(BJ) against r²SCAN+rVV10": {"on_each_member's_sign": {"agree": 2, "disagree": 0}, "on_each_pair's_order": {"agree": 0, "disagree": 0, "too_close_to_tell": 1}, "mean_difference": 0.23, "mean_absolute_difference_as_percent_of_the_mean_size": 24.5, "mean_absolute_difference_in_changes_between_members_as_percent_of_their_mean_size": null}, "rev-vdW-DF2 against r²SCAN+rVV10": {"on_each_member's_sign": {"agree": 2, "disagree": 0}, "on_each_pair's_order": {"agree": 0, "disagree": 0, "too_close_to_tell": 1}, "mean_difference": 0.11, "mean_absolute_difference_as_percent_of_the_mean_size": 11.7, "mean_absolute_difference_in_changes_between_members_as_percent_of_their_mean_size": null}, "RPBE against r²SCAN+rVV10": {"on_each_member's_sign": {"agree": 2, "disagree": 0}, "on_each_pair's_order": {"agree": 0, "disagree": 0, "too_close_to_tell": 1}, "mean_difference": -0.155, "mean_absolute_difference_as_percent_of_the_mean_size": 16.5, "mean_absolute_difference_in_changes_between_members_as_percent_of_their_mean_size": null}}}]}